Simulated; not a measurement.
{"material": "amorphous Al₀.₆P₀.₄O₁.₁₆N₀.₅ on 4H-SiC", "family": "amorphous insulators on GaN and silicon carbide", "design": {"channel": "4H-SiC", "host": "Al", "guest": "P", "share": 0.4, "nitrogen": 0.3}, "what": "one periodic stack of amorphous Al₀.₆P₀.₄O₁.₁₆N₀.₅ and 4H-SiC(0001), with two interfaces", "formula": "Al27C120H24N25O60P18Si120", "method": "Quenched from the melt with the learned potential PET-MAD, and partly relaxed in r²SCAN with the channel's inner planes held. The barriers use this stack's line-up, HSE06 edges for the channel, and dielectric-dependent PBE0 edges for the vibrating glass. The channel is two mirrored halves, whose backs are capped with hydrogen and face each other across a gap.", "check_against_measurements": {"summary": "Barriers for holes were compared with 18 photoemission values from three groups, mostly of simple oxides on GaN. A change of insulator within one group's values was 0.63 eV off, against 1.03 eV for predicting no change, but among the metal oxides alone it was hardly better than predicting no change. Barriers for electrons failed the same check (1.6 eV off, no better than no change), and oxynitrides, the interface's own dipole and the other properties are unchecked.", "properties": {"barrier for holes": {"bar": "missed, with an error in a change of 0.63 eV, where 0.5 was allowed and predicting no change gives 1.03", "least_change_taken_as_resolved": "0.65 eV"}}, "failed": {"barrier for electrons": "an error in a change of 1.63 eV, against a bar of 0.50 and 1.60 for predicting no change"}}, "known_limit": "Against 12 measured cases on GaN and SiC, ten of this method's conduction edges were within about 0.8 eV, as often high as low. MgO's was about 3 eV too low, and that of an oxide of Al and Ti 1.5 eV too high. So a change in the barrier for electrons between insulators was no better than predicting none.", "caveats": ["By our own rule, a cell is partly crystallised if its cations' strongest Bragg peak is over half a perfect crystal's. Glassy ones have 0.15 to 0.4 of it, and some lie between.", "The hybrid's gaps of these glasses can miss those of real films by about 2 eV either way. Silica's is 9.9 eV against a measured 8.9 (Afanas'ev and Stesmans, 2000), and MgO's barriers on GaN are 2.3 eV for holes and 0.1 for electrons, against a measured 1.2 and 2.8 (Supardan and colleagues, 2019)."], "against_photoemission": "This very pair wasn't compared. In the check's Al₂O₃ on 4H-SiC, the insulator's conduction edge over the channel's valence edge is 0.82 eV below one group's measured value, and the barrier for holes is 0.71 eV above one group's measured value. Nitrogen moves the valence edge, and this design may miss by another amount.", "quench_ps": 14.1, "partly_crystallised": false, "strongest_bragg_peak_of_the_cations": 0.24, "barriers_ev": {"electrons": 2.002, "holes": 1.612}, "r2scan_gap_at_one_k_point_ev": 0.006, "largest_force_left_ev_angstrom": 0.489, "structure_from_learned_potential": {"lattice_angstrom": [[9.228, 5.328, 0.0], [-9.228, 5.328, 0.0], [0.0, 0.0, 46.324]], "sites_fractional": [["Si", 0.0034, 0.5062, 0.593], ["Si", 0.1611, 0.8349, 0.5902], ["Si", 0.9949, 0.9993, 0.5917], ["Si", 0.1679, 0.339, 0.5918], ["Si", 0.331, 0.6712, 0.5906], ["Si", 0.3346, 0.1713, 0.5905], ["Si", 0.4999, 0.5065, 0.5901], ["Si", 0.6704, 0.8419, 0.5937], ["Si", 0.5007, 0.0016, 0.5929], ["Si", 0.6665, 0.3441, 0.5929], ["Si", 0.8395, 0.676, 0.5885], ["Si", 0.8351, 0.1689, 0.5933], ["C", 0.1665, 0.6719, 0.5773], ["C", 0.3322, 0.0005, 0.5784], ["C", 0.1642, 0.1683, 0.5787], ["C", 0.3329, 0.5057, 0.5765], ["C", 0.5011, 0.8358, 0.5783], ["C", 0.5006, 0.3388, 0.5771], ["C", 0.6696, 0.6738, 0.578], ["C", 0.8334, 0.0041, 0.5773], ["C", 0.667, 0.1733, 0.5798], ["C", 0.8361, 0.5047, 0.5782], ["C", 0.0043, 0.8419, 0.575], ["C", 0.9998, 0.3378, 0.5787], ["Si", 0.1666, 0.6674, 0.537], ["Si", 0.3329, 0.9994, 0.5375], ["Si", 0.1654, 0.1666, 0.5378], ["Si", 0.333, 0.5009, 0.5368], ["Si", 0.5007, 0.8338, 0.5378], ["Si", 0.5003, 0.3342, 0.5371], ["Si", 0.6673, 0.6685, 0.5374], ["Si", 0.8332, 0.0006, 0.5375], ["Si", 0.6668, 0.1679, 0.5385], ["Si", 0.8337, 0.5003, 0.5375], ["Si", 0.0007, 0.8348, 0.5359], ["Si", 0.9996, 0.3339, 0.538], ["C", 0.1667, 0.5, 0.5237], ["C", 0.3333, 0.8333, 0.5237], ["C", 0.1667, 1.0, 0.5237], ["C", 0.3333, 0.3333, 0.5237], ["C", 0.5, 0.6667, 0.5237], ["C", 0.5, 0.1667, 0.5237], ["C", 0.6667, 0.5, 0.5237], ["C", 0.8333, 0.8333, 0.5237], ["C", 0.6667, 1.0, 0.5237], ["C", 0.8333, 0.3333, 0.5237], ["C", 0.0, 0.6667, 0.5237], ["C", 0.0, 0.1667, 0.5237], ["Si", 0.1667, 0.5, 0.4829], ["Si", 0.3333, 0.8333, 0.4829], ["Si", 0.1667, 1.0, 0.4829], ["Si", 0.3333, 0.3333, 0.4829], ["Si", 0.5, 0.6667, 0.4829], ["Si", 0.5, 0.1667, 0.4829], ["Si", 0.6667, 0.5, 0.4829], ["Si", 0.8333, 0.8333, 0.4829], ["Si", 0.6667, 1.0, 0.4829], ["Si", 0.8333, 0.3333, 0.4829], ["Si", 0.0, 0.6667, 0.4829], ["Si", 0.0, 0.1667, 0.4829], ["C", 0.1667, 0.6667, 0.4693], ["C", 0.3333, 0.0, 0.4693], ["C", 0.1667, 0.1667, 0.4693], ["C", 0.3333, 0.5, 0.4693], ["C", 0.5, 0.8333, 0.4693], ["C", 0.5, 0.3333, 0.4693], ["C", 0.6667, 0.6667, 0.4693], ["C", 0.8333, 0.0, 0.4693], ["C", 0.6667, 0.1667, 0.4693], ["C", 0.8333, 0.5, 0.4693], ["C", 0.0, 0.8333, 0.4693], ["C", 0.0, 0.3333, 0.4693], ["Si", 0.1667, 0.6667, 0.4285], ["Si", 0.3333, 0.0, 0.4285], ["Si", 0.1667, 0.1667, 0.4285], ["Si", 0.3333, 0.5, 0.4285], ["Si", 0.5, 0.8333, 0.4285], ["Si", 0.5, 0.3333, 0.4285], ["Si", 0.6667, 0.6667, 0.4285], ["Si", 0.8333, 0.0, 0.4285], ["Si", 0.6667, 0.1667, 0.4285], ["Si", 0.8333, 0.5, 0.4285], ["Si", 0.0, 0.8333, 0.4285], ["Si", 0.0, 0.3333, 0.4285], ["C", 1.0, 0.5, 0.415], ["C", 0.1667, 0.8333, 0.415], ["C", 0.0, 0.0, 0.415], ["C", 0.1667, 0.3333, 0.415], ["C", 0.3333, 0.6667, 0.415], ["C", 0.3333, 0.1667, 0.415], ["C", 0.5, 0.5, 0.415], ["C", 0.6667, 0.8333, 0.415], ["C", 0.5, 1.0, 0.415], ["C", 0.6667, 0.3333, 0.415], ["C", 0.8333, 0.6667, 0.415], ["C", 0.8333, 0.1667, 0.415], ["Si", 1.0, 0.5, 0.3742], ["Si", 0.1667, 0.8333, 0.3742], ["Si", 0.0, 0.0, 0.3742], ["Si", 0.1667, 0.3333, 0.3742], ["Si", 0.3333, 0.6667, 0.3742], ["Si", 0.3333, 0.1667, 0.3742], ["Si", 0.5, 0.5, 0.3742], ["Si", 0.6667, 0.8333, 0.3742], ["Si", 0.5, 1.0, 0.3742], ["Si", 0.6667, 0.3333, 0.3742], ["Si", 0.8333, 0.6667, 0.3742], ["Si", 0.8333, 0.1667, 0.3742], ["C", 0.1667, 0.6667, 0.3605], ["C", 0.3333, 0.0, 0.3605], ["C", 0.1667, 0.1667, 0.3605], ["C", 0.3333, 0.5, 0.3605], ["C", 0.5, 0.8333, 0.3605], ["C", 0.5, 0.3333, 0.3605], ["C", 0.6667, 0.6667, 0.3605], ["C", 0.8333, 0.0, 0.3605], ["C", 0.6667, 0.1667, 0.3605], ["C", 0.8333, 0.5, 0.3605], ["C", 0.0, 0.8333, 0.3605], ["C", 0.0, 0.3333, 0.3605], ["H", 0.1667, 0.6667, 0.3374], ["H", 0.3333, 0.0, 0.3374], ["H", 0.1667, 0.1667, 0.3374], ["H", 0.3333, 0.5, 0.3374], ["H", 0.5, 0.8333, 0.3374], ["H", 0.5, 0.3333, 0.3374], ["H", 0.6667, 0.6667, 0.3374], ["H", 0.8333, 0.0, 0.3374], ["H", 0.6667, 0.1667, 0.3374], ["H", 0.8333, 0.5, 0.3374], ["H", 0.0, 0.8333, 0.3374], ["H", 0.0, 0.3333, 0.3374], ["Si", 0.0051, 0.5032, 0.0006], ["Si", 0.1613, 0.8374, 0.9959], ["Si", 0.005, 0.0041, 0.9993], ["Si", 0.17, 0.3399, 0.9986], ["Si", 0.3387, 0.6712, 0.0009], ["Si", 0.3423, 0.1716, 0.9987], ["Si", 0.5023, 0.5048, 0.0006], ["Si", 0.6706, 0.8327, 0.0012], ["Si", 0.5036, 0.9991, 0.0006], ["Si", 0.6686, 0.3404, 0.9987], ["Si", 0.8347, 0.6706, 0.0017], ["Si", 0.8314, 0.1713, 0.9973], ["C", 0.1702, 0.6726, 0.0121], ["C", 0.3338, 0.9991, 0.0119], ["C", 0.172, 0.1721, 0.0118], ["C", 0.3351, 0.5038, 0.0139], ["C", 0.504, 0.8345, 0.0142], ["C", 0.504, 0.3386, 0.0137], ["C", 0.6692, 0.6686, 0.015], ["C", 0.8365, 0.0053, 0.0118], ["C", 0.6665, 0.171, 0.0129], ["C", 0.8378, 0.5034, 0.0132], ["C", 0.0007, 0.8373, 0.0138], ["C", 0.0003, 0.3342, 0.0127], ["Si", 0.1673, 0.6683, 0.0538], ["Si", 0.3328, 0.9995, 0.0535], ["Si", 0.1678, 0.1678, 0.0535], ["Si", 0.3333, 0.5003, 0.0545], ["Si", 0.5004, 0.8333, 0.0549], ["Si", 0.5007, 0.3338, 0.0542], ["Si", 0.6671, 0.6669, 0.0551], ["Si", 0.8343, 0.0015, 0.0537], ["Si", 0.6665, 0.1679, 0.054], ["Si", 0.8339, 0.5, 0.0544], ["Si", 0.0006, 0.8344, 0.0543], ["Si", 0.9997, 0.333, 0.0539], ["C", 0.1667, 0.5, 0.0678], ["C", 0.3333, 0.8333, 0.0678], ["C", 0.1667, 1.0, 0.0678], ["C", 0.3333, 0.3333, 0.0678], ["C", 0.5, 0.6667, 0.0678], ["C", 0.5, 0.1667, 0.0678], ["C", 0.6667, 0.5, 0.0678], ["C", 0.8333, 0.8333, 0.0678], ["C", 0.6667, 1.0, 0.0678], ["C", 0.8333, 0.3333, 0.0678], ["C", 0.0, 0.6667, 0.0678], ["C", 0.0, 0.1667, 0.0678], ["Si", 0.1667, 0.5, 0.1087], ["Si", 0.3333, 0.8333, 0.1087], ["Si", 0.1667, 1.0, 0.1087], ["Si", 0.3333, 0.3333, 0.1087], ["Si", 0.5, 0.6667, 0.1087], ["Si", 0.5, 0.1667, 0.1087], ["Si", 0.6667, 0.5, 0.1087], ["Si", 0.8333, 0.8333, 0.1087], ["Si", 0.6667, 1.0, 0.1087], ["Si", 0.8333, 0.3333, 0.1087], ["Si", 0.0, 0.6667, 0.1087], ["Si", 0.0, 0.1667, 0.1087], ["C", 0.1667, 0.6667, 0.1223], ["C", 0.3333, 0.0, 0.1223], ["C", 0.1667, 0.1667, 0.1223], ["C", 0.3333, 0.5, 0.1223], ["C", 0.5, 0.8333, 0.1223], ["C", 0.5, 0.3333, 0.1223], ["C", 0.6667, 0.6667, 0.1223], ["C", 0.8333, 0.0, 0.1223], ["C", 0.6667, 0.1667, 0.1223], ["C", 0.8333, 0.5, 0.1223], ["C", 0.0, 0.8333, 0.1223], ["C", 0.0, 0.3333, 0.1223], ["Si", 0.1667, 0.6667, 0.1631], ["Si", 0.3333, 0.0, 0.1631], ["Si", 0.1667, 0.1667, 0.1631], ["Si", 0.3333, 0.5, 0.1631], ["Si", 0.5, 0.8333, 0.1631], ["Si", 0.5, 0.3333, 0.1631], ["Si", 0.6667, 0.6667, 0.1631], ["Si", 0.8333, 0.0, 0.1631], ["Si", 0.6667, 0.1667, 0.1631], ["Si", 0.8333, 0.5, 0.1631], ["Si", 0.0, 0.8333, 0.1631], ["Si", 0.0, 0.3333, 0.1631], ["C", 1.0, 0.5, 0.1765], ["C", 0.1667, 0.8333, 0.1765], ["C", 0.0, 0.0, 0.1765], ["C", 0.1667, 0.3333, 0.1765], ["C", 0.3333, 0.6667, 0.1765], ["C", 0.3333, 0.1667, 0.1765], ["C", 0.5, 0.5, 0.1765], ["C", 0.6667, 0.8333, 0.1765], ["C", 0.5, 1.0, 0.1765], ["C", 0.6667, 0.3333, 0.1765], ["C", 0.8333, 0.6667, 0.1765], ["C", 0.8333, 0.1667, 0.1765], ["Si", 1.0, 0.5, 0.2174], ["Si", 0.1667, 0.8333, 0.2174], ["Si", 0.0, 0.0, 0.2174], ["Si", 0.1667, 0.3333, 0.2174], ["Si", 0.3333, 0.6667, 0.2174], ["Si", 0.3333, 0.1667, 0.2174], ["Si", 0.5, 0.5, 0.2174], ["Si", 0.6667, 0.8333, 0.2174], ["Si", 0.5, 1.0, 0.2174], ["Si", 0.6667, 0.3333, 0.2174], ["Si", 0.8333, 0.6667, 0.2174], ["Si", 0.8333, 0.1667, 0.2174], ["C", 0.1667, 0.6667, 0.231], ["C", 0.3333, 0.0, 0.231], ["C", 0.1667, 0.1667, 0.231], ["C", 0.3333, 0.5, 0.231], ["C", 0.5, 0.8333, 0.231], ["C", 0.5, 0.3333, 0.231], ["C", 0.6667, 0.6667, 0.231], ["C", 0.8333, 0.0, 0.231], ["C", 0.6667, 0.1667, 0.231], ["C", 0.8333, 0.5, 0.231], ["C", 0.0, 0.8333, 0.231], ["C", 0.0, 0.3333, 0.231], ["H", 0.1667, 0.6667, 0.2541], ["H", 0.3333, 0.0, 0.2541], ["H", 0.1667, 0.1667, 0.2541], ["H", 0.3333, 0.5, 0.2541], ["H", 0.5, 0.8333, 0.2541], ["H", 0.5, 0.3333, 0.2541], ["H", 0.6667, 0.6667, 0.2541], ["H", 0.8333, 0.0, 0.2541], ["H", 0.6667, 0.1667, 0.2541], ["H", 0.8333, 0.5, 0.2541], ["H", 0.0, 0.8333, 0.2541], ["H", 0.0, 0.3333, 0.2541], ["O", 0.4041, 0.8366, 0.9153], ["P", 0.9354, 0.7851, 0.6305], ["Al", 0.1582, 0.6607, 0.6519], ["O", 0.3095, 0.6576, 0.6264], ["Al", 0.4142, 0.2202, 0.6579], ["Al", 0.3656, 0.1536, 0.9268], ["O", 0.9308, 0.6486, 0.7136], ["N", 0.2794, 0.244, 0.6784], ["O", 0.7975, 0.2258, 0.8413], ["Al", 0.1833, 0.5219, 0.9486], ["P", 0.4139, 0.9132, 0.7456], ["O", 0.5722, 0.2048, 0.8223], ["O", 0.6579, 0.8116, 0.9657], ["O", 0.4952, 0.9888, 0.6269], ["O", 0.9071, 0.2464, 0.8984], ["N", 0.7747, 0.458, 0.8217], ["O", 0.9183, 0.8252, 0.7552], ["O", 0.4928, 0.5202, 0.6244], ["O", 0.3455, 0.6769, 0.9638], ["Al", 0.549, 0.4184, 0.9416], ["Al", 0.746, 0.7422, 0.938], ["O", 0.6817, 0.3481, 0.8698], ["P", 0.7193, 0.5019, 0.7919], ["Al", 0.2816, 0.9635, 0.6966], ["O", 0.1825, 0.0313, 0.9214], ["N", 0.1341, 0.2522, 0.7225], ["N", 0.3066, 0.81, 0.6776], ["O", 0.6822, 0.5662, 0.9191], ["P", 0.6365, 0.8559, 0.8832], ["N", 0.8178, 0.6779, 0.8021], ["P", 0.8901, 0.6367, 0.8326], ["N", 0.8064, 0.9356, 0.7915], ["O", 0.3912, 0.0226, 0.728], ["N", 0.0424, 0.1778, 0.8481], ["Al", 0.8575, 0.5217, 0.9488], ["N", 0.081, 0.5556, 0.6859], ["P", 0.2184, 0.2744, 0.8523], ["O", 0.8906, 0.5027, 0.9119], ["O", 0.5295, 0.9881, 0.9652], ["O", 0.1733, 0.3697, 0.964], ["Al", 0.8193, 0.0141, 0.6517], ["O", 0.8432, 0.1545, 0.6273], ["O", 0.4349, 0.9643, 0.7771], ["P", 0.2701, 0.394, 0.7368], ["Al", 0.136, 0.3904, 0.7948], ["O", 0.2794, 0.7657, 0.7391], ["O", 0.5095, 0.5168, 0.9659], ["Al", 0.4194, 0.082, 0.8023], ["O", 0.0107, 0.4424, 0.7748], ["O", 0.8316, 0.0807, 0.7329], ["N", 0.2977, 0.4006, 0.7703], ["O", 0.8033, 0.4357, 0.6806], ["O", 0.811, 0.1777, 0.9625], ["O", 0.4158, 0.4146, 0.7217], ["N", 0.5231, 0.1205, 0.9177], ["P", 0.1172, 0.1378, 0.6943], ["P", 0.1256, 0.602, 0.8405], ["O", 0.5328, 0.4087, 0.6731], ["Al", 0.9223, 0.8516, 0.8806], ["O", 0.6391, 0.8196, 0.9173], ["O", 0.8218, 0.6575, 0.9658], ["O", 0.0139, 0.5134, 0.9636], ["O", 0.5131, 0.7029, 0.8733], ["Al", 0.8335, 0.0948, 0.7711], ["Al", 0.7166, 0.4918, 0.6575], ["O", 0.1826, 0.5326, 0.9109], ["N", 0.962, 0.9463, 0.628], ["O", 0.2915, 0.9887, 0.8285], ["Al", 0.9262, 0.8178, 0.7169], ["P", 0.3744, 0.3425, 0.7932], ["N", 0.6797, 0.3549, 0.9602], ["O", 0.1061, 0.805, 0.6266], ["O", 0.0195, 0.5326, 0.6271], ["Al", 0.9834, 0.0717, 0.8149], ["O", 0.2644, 0.4136, 0.8699], ["Al", 0.3393, 0.5149, 0.6401], ["N", 0.2744, 0.3365, 0.8188], ["Al", 0.5107, 0.8272, 0.9456], ["Al", 0.997, 0.4295, 0.8967], ["O", 0.1899, 0.3602, 0.6258], ["Al", 0.6984, 0.9306, 0.7124], ["P", 0.4729, 0.9832, 0.8979], ["O", 0.7669, 0.2186, 0.7702], ["O", 0.4329, 0.3255, 0.9146], ["P", 0.8627, 0.3783, 0.7602], ["N", 0.7645, 0.4553, 0.7635], ["O", 0.6826, 0.8595, 0.628], ["O", 0.3721, 0.1848, 0.9646], ["O", 0.6654, 0.3764, 0.6273], ["N", 0.5974, 0.9831, 0.8782], ["N", 0.7986, 0.9267, 0.8702], ["N", 0.9724, 0.1295, 0.6803], ["Al", 0.3214, 0.5943, 0.8806], ["O", 0.5526, 0.4652, 0.7926], ["O", 0.6616, 0.982, 0.6771], ["P", 0.2545, 0.0254, 0.8583], ["O", 0.8512, 0.6867, 0.656], ["O", 0.179, 0.5349, 0.8178], ["O", 0.346, 0.173, 0.6244], ["O", 0.545, 0.9021, 0.734], ["N", 0.1313, 0.836, 0.9599], ["O", 0.0313, 0.939, 0.8038], ["P", 0.0656, 0.9169, 0.9415], ["Al", 0.9527, 0.2348, 0.7123], ["N", 0.1089, 0.98, 0.6996], ["N", 0.0514, 0.6826, 0.8254], ["P", 0.9323, 0.5127, 0.7018], ["O", 0.3763, 0.2052, 0.7841], ["N", 0.8376, 0.664, 0.8627], ["O", 0.774, 0.8232, 0.7049], ["N", 0.9011, 0.3793, 0.7248], ["O", 0.2598, 0.6923, 0.8593], ["O", 0.0945, 0.9229, 0.8643], ["O", 0.0096, 0.9984, 0.9636], ["O", 0.2533, 0.523, 0.7302], ["Al", 0.4904, 0.9584, 0.6639], ["O", 0.012, 0.482, 0.8604], ["P", 0.395, 0.414, 0.6876], ["Al", 0.7577, 0.5169, 0.8896], ["Al", 0.6538, 0.1715, 0.9477], ["O", 0.3423, 0.9761, 0.8792], ["O", 0.4362, 0.0897, 0.6743], ["P", 0.7063, 0.299, 0.8405], ["P", 0.8885, 0.8463, 0.7866], ["Al", 0.2561, 0.6565, 0.7065], ["N", 0.2999, 0.1888, 0.861], ["Al", 0.8669, 0.137, 0.8687], ["N", 0.3697, 0.5385, 0.678], ["N", 0.9265, 0.8337, 0.9202], ["O", 0.0075, 0.2035, 0.7881]]}, "structure_after_r2scan": {"lattice_angstrom": [[9.228, 5.328, 0.0], [-9.228, 5.328, 0.0], [0.0, 0.0, 46.324]], "sites_fractional": [["Si", 0.0004, 0.5007, 0.5932], ["Si", 0.1586, 0.8299, 0.5907], ["Si", 0.9927, 0.9928, 0.5922], ["Si", 0.167, 0.3332, 0.5928], ["Si", 0.3285, 0.6642, 0.5915], ["Si", 0.3336, 0.1663, 0.5915], ["Si", 0.4996, 0.5018, 0.5912], ["Si", 0.6671, 0.8353, 0.5934], ["Si", 0.4978, 0.9957, 0.5938], ["Si", 0.6647, 0.338, 0.5932], ["Si", 0.8359, 0.669, 0.5882], ["Si", 0.8337, 0.1635, 0.5943], ["C", 0.1648, 0.6668, 0.5781], ["C", 0.3302, 0.996, 0.579], ["C", 0.1624, 0.1629, 0.5794], ["C", 0.3317, 0.4999, 0.5774], ["C", 0.4973, 0.83, 0.5788], ["C", 0.4984, 0.3338, 0.5778], ["C", 0.6664, 0.6678, 0.578], ["C", 0.8308, 0.9988, 0.5777], ["C", 0.6646, 0.1669, 0.5806], ["C", 0.8334, 0.4983, 0.5782], ["C", 0.0014, 0.8359, 0.5752], ["C", 0.9981, 0.3321, 0.5796], ["Si", 0.1668, 0.667, 0.5374], ["Si", 0.3328, 0.9988, 0.5378], ["Si", 0.1653, 0.1659, 0.538], ["Si", 0.3332, 0.5003, 0.5373], ["Si", 0.5, 0.8329, 0.5379], ["Si", 0.5001, 0.3337, 0.5374], ["Si", 0.6666, 0.6676, 0.5373], ["Si", 0.8334, 0.0003, 0.5376], ["Si", 0.6667, 0.167, 0.5387], ["Si", 0.8335, 0.4995, 0.5374], ["Si", 0.0008, 0.8346, 0.536], ["Si", 0.9997, 0.3332, 0.5383], ["C", 0.1667, 0.5, 0.5237], ["C", 0.3333, 0.8333, 0.5237], ["C", 0.1667, 1.0, 0.5237], ["C", 0.3333, 0.3333, 0.5237], ["C", 0.5, 0.6667, 0.5237], ["C", 0.5, 0.1667, 0.5237], ["C", 0.6667, 0.5, 0.5237], ["C", 0.8333, 0.8333, 0.5237], ["C", 0.6667, 1.0, 0.5237], ["C", 0.8333, 0.3333, 0.5237], ["C", 0.0, 0.6667, 0.5237], ["C", 0.0, 0.1667, 0.5237], ["Si", 0.1667, 0.5, 0.4829], ["Si", 0.3333, 0.8333, 0.4829], ["Si", 0.1667, 1.0, 0.4829], ["Si", 0.3333, 0.3333, 0.4829], ["Si", 0.5, 0.6667, 0.4829], ["Si", 0.5, 0.1667, 0.4829], ["Si", 0.6667, 0.5, 0.4829], ["Si", 0.8333, 0.8333, 0.4829], ["Si", 0.6667, 1.0, 0.4829], ["Si", 0.8333, 0.3333, 0.4829], ["Si", 0.0, 0.6667, 0.4829], ["Si", 0.0, 0.1667, 0.4829], ["C", 0.1667, 0.6667, 0.4693], ["C", 0.3333, 0.0, 0.4693], ["C", 0.1667, 0.1667, 0.4693], ["C", 0.3333, 0.5, 0.4693], ["C", 0.5, 0.8333, 0.4693], ["C", 0.5, 0.3333, 0.4693], ["C", 0.6667, 0.6667, 0.4693], ["C", 0.8333, 0.0, 0.4693], ["C", 0.6667, 0.1667, 0.4693], ["C", 0.8333, 0.5, 0.4693], ["C", 0.0, 0.8333, 0.4693], ["C", 0.0, 0.3333, 0.4693], ["Si", 0.1667, 0.6667, 0.4285], ["Si", 0.3333, 0.0, 0.4285], ["Si", 0.1667, 0.1667, 0.4285], ["Si", 0.3333, 0.5, 0.4285], ["Si", 0.5, 0.8333, 0.4285], ["Si", 0.5, 0.3333, 0.4285], ["Si", 0.6667, 0.6667, 0.4285], ["Si", 0.8333, 0.0, 0.4285], ["Si", 0.6667, 0.1667, 0.4285], ["Si", 0.8333, 0.5, 0.4285], ["Si", 0.0, 0.8333, 0.4285], ["Si", 0.0, 0.3333, 0.4285], ["C", 1.0, 0.5, 0.415], ["C", 0.1667, 0.8333, 0.415], ["C", 0.0, 0.0, 0.415], ["C", 0.1667, 0.3333, 0.415], ["C", 0.3333, 0.6667, 0.415], ["C", 0.3333, 0.1667, 0.415], ["C", 0.5, 0.5, 0.415], ["C", 0.6667, 0.8333, 0.415], ["C", 0.5, 1.0, 0.415], ["C", 0.6667, 0.3333, 0.415], ["C", 0.8333, 0.6667, 0.415], ["C", 0.8333, 0.1667, 0.415], ["Si", 1.0, 0.5, 0.3742], ["Si", 0.1667, 0.8333, 0.3742], ["Si", 0.0, 0.0, 0.3742], ["Si", 0.1667, 0.3333, 0.3742], ["Si", 0.3333, 0.6667, 0.3742], ["Si", 0.3333, 0.1667, 0.3742], ["Si", 0.5, 0.5, 0.3742], ["Si", 0.6667, 0.8333, 0.3742], ["Si", 0.5, 1.0, 0.3742], ["Si", 0.6667, 0.3333, 0.3742], ["Si", 0.8333, 0.6667, 0.3742], ["Si", 0.8333, 0.1667, 0.3742], ["C", 0.1667, 0.6667, 0.3605], ["C", 0.3333, 0.0, 0.3605], ["C", 0.1667, 0.1667, 0.3605], ["C", 0.3333, 0.5, 0.3605], ["C", 0.5, 0.8333, 0.3605], ["C", 0.5, 0.3333, 0.3605], ["C", 0.6667, 0.6667, 0.3605], ["C", 0.8333, 0.0, 0.3605], ["C", 0.6667, 0.1667, 0.3605], ["C", 0.8333, 0.5, 0.3605], ["C", 0.0, 0.8333, 0.3605], ["C", 0.0, 0.3333, 0.3605], ["H", 0.1667, 0.6667, 0.3374], ["H", 0.3333, 0.0, 0.3374], ["H", 0.1667, 0.1667, 0.3374], ["H", 0.3333, 0.5, 0.3374], ["H", 0.5, 0.8333, 0.3374], ["H", 0.5, 0.3333, 0.3374], ["H", 0.6667, 0.6667, 0.3374], ["H", 0.8333, 0.0, 0.3374], ["H", 0.6667, 0.1667, 0.3374], ["H", 0.8333, 0.5, 0.3374], ["H", 0.0, 0.8333, 0.3374], ["H", 0.0, 0.3333, 0.3374], ["Si", 1.0, 0.5007, 0.0003], ["Si", 0.1608, 0.8352, 0.997], ["Si", 0.0024, 0.0005, 0.9998], ["Si", 0.1664, 0.3367, 0.9991], ["Si", 0.334, 0.6647, 0.0016], ["Si", 0.3419, 0.176, 0.9968], ["Si", 0.5028, 0.5035, 0.0009], ["Si", 0.6697, 0.8305, 0.0022], ["Si", 0.5023, 0.9946, 0.0005], ["Si", 0.6666, 0.3325, 0.0], ["Si", 0.8334, 0.6655, 0.003], ["Si", 0.8291, 0.1674, 0.9976], ["C", 0.1672, 0.6695, 0.0123], ["C", 0.3345, 0.0014, 0.0106], ["C", 0.17, 0.1693, 0.0115], ["C", 0.334, 0.4998, 0.0142], ["C", 0.5006, 0.8299, 0.0145], ["C", 0.5027, 0.3363, 0.0139], ["C", 0.6683, 0.6664, 0.0156], ["C", 0.8356, 0.0029, 0.0123], ["C", 0.6645, 0.1649, 0.0137], ["C", 0.8347, 0.4984, 0.0142], ["C", 0.9997, 0.8347, 0.0143], ["C", 0.9974, 0.3323, 0.0128], ["Si", 0.1665, 0.6674, 0.0539], ["Si", 0.3331, 0.0005, 0.0531], ["Si", 0.1678, 0.1675, 0.0533], ["Si", 0.3334, 0.4995, 0.0545], ["Si", 0.4998, 0.8325, 0.0549], ["Si", 0.5001, 0.3334, 0.0542], ["Si", 0.6667, 0.6664, 0.0553], ["Si", 0.8342, 0.0012, 0.0538], ["Si", 0.6662, 0.1665, 0.0542], ["Si", 0.8334, 0.499, 0.0547], ["Si", 0.0004, 0.8339, 0.0545], ["Si", 0.9989, 0.3326, 0.0538], ["C", 0.1667, 0.5, 0.0678], ["C", 0.3333, 0.8333, 0.0678], ["C", 0.1667, 1.0, 0.0678], ["C", 0.3333, 0.3333, 0.0678], ["C", 0.5, 0.6667, 0.0678], ["C", 0.5, 0.1667, 0.0678], ["C", 0.6667, 0.5, 0.0678], ["C", 0.8333, 0.8333, 0.0678], ["C", 0.6667, 1.0, 0.0678], ["C", 0.8333, 0.3333, 0.0678], ["C", 0.0, 0.6667, 0.0678], ["C", 0.0, 0.1667, 0.0678], ["Si", 0.1667, 0.5, 0.1087], ["Si", 0.3333, 0.8333, 0.1087], ["Si", 0.1667, 1.0, 0.1087], ["Si", 0.3333, 0.3333, 0.1087], ["Si", 0.5, 0.6667, 0.1087], ["Si", 0.5, 0.1667, 0.1087], ["Si", 0.6667, 0.5, 0.1087], ["Si", 0.8333, 0.8333, 0.1087], ["Si", 0.6667, 1.0, 0.1087], ["Si", 0.8333, 0.3333, 0.1087], ["Si", 0.0, 0.6667, 0.1087], ["Si", 0.0, 0.1667, 0.1087], ["C", 0.1667, 0.6667, 0.1223], ["C", 0.3333, 0.0, 0.1223], ["C", 0.1667, 0.1667, 0.1223], ["C", 0.3333, 0.5, 0.1223], ["C", 0.5, 0.8333, 0.1223], ["C", 0.5, 0.3333, 0.1223], ["C", 0.6667, 0.6667, 0.1223], ["C", 0.8333, 0.0, 0.1223], ["C", 0.6667, 0.1667, 0.1223], ["C", 0.8333, 0.5, 0.1223], ["C", 0.0, 0.8333, 0.1223], ["C", 0.0, 0.3333, 0.1223], ["Si", 0.1667, 0.6667, 0.1631], ["Si", 0.3333, 0.0, 0.1631], ["Si", 0.1667, 0.1667, 0.1631], ["Si", 0.3333, 0.5, 0.1631], ["Si", 0.5, 0.8333, 0.1631], ["Si", 0.5, 0.3333, 0.1631], ["Si", 0.6667, 0.6667, 0.1631], ["Si", 0.8333, 0.0, 0.1631], ["Si", 0.6667, 0.1667, 0.1631], ["Si", 0.8333, 0.5, 0.1631], ["Si", 0.0, 0.8333, 0.1631], ["Si", 0.0, 0.3333, 0.1631], ["C", 1.0, 0.5, 0.1765], ["C", 0.1667, 0.8333, 0.1765], ["C", 0.0, 0.0, 0.1765], ["C", 0.1667, 0.3333, 0.1765], ["C", 0.3333, 0.6667, 0.1765], ["C", 0.3333, 0.1667, 0.1765], ["C", 0.5, 0.5, 0.1765], ["C", 0.6667, 0.8333, 0.1765], ["C", 0.5, 1.0, 0.1765], ["C", 0.6667, 0.3333, 0.1765], ["C", 0.8333, 0.6667, 0.1765], ["C", 0.8333, 0.1667, 0.1765], ["Si", 1.0, 0.5, 0.2174], ["Si", 0.1667, 0.8333, 0.2174], ["Si", 0.0, 0.0, 0.2174], ["Si", 0.1667, 0.3333, 0.2174], ["Si", 0.3333, 0.6667, 0.2174], ["Si", 0.3333, 0.1667, 0.2174], ["Si", 0.5, 0.5, 0.2174], ["Si", 0.6667, 0.8333, 0.2174], ["Si", 0.5, 1.0, 0.2174], ["Si", 0.6667, 0.3333, 0.2174], ["Si", 0.8333, 0.6667, 0.2174], ["Si", 0.8333, 0.1667, 0.2174], ["C", 0.1667, 0.6667, 0.231], ["C", 0.3333, 0.0, 0.231], ["C", 0.1667, 0.1667, 0.231], ["C", 0.3333, 0.5, 0.231], ["C", 0.5, 0.8333, 0.231], ["C", 0.5, 0.3333, 0.231], ["C", 0.6667, 0.6667, 0.231], ["C", 0.8333, 0.0, 0.231], ["C", 0.6667, 0.1667, 0.231], ["C", 0.8333, 0.5, 0.231], ["C", 0.0, 0.8333, 0.231], ["C", 0.0, 0.3333, 0.231], ["H", 0.1667, 0.6667, 0.2541], ["H", 0.3333, 0.0, 0.2541], ["H", 0.1667, 0.1667, 0.2541], ["H", 0.3333, 0.5, 0.2541], ["H", 0.5, 0.8333, 0.2541], ["H", 0.5, 0.3333, 0.2541], ["H", 0.6667, 0.6667, 0.2541], ["H", 0.8333, 0.0, 0.2541], ["H", 0.6667, 0.1667, 0.2541], ["H", 0.8333, 0.5, 0.2541], ["H", 0.0, 0.8333, 0.2541], ["H", 0.0, 0.3333, 0.2541], ["O", 0.3894, 0.8067, 0.919], ["P", 0.93, 0.7716, 0.6305], ["Al", 0.1496, 0.6325, 0.6527], ["O", 0.3062, 0.6429, 0.6278], ["Al", 0.4, 0.1872, 0.6598], ["Al", 0.3621, 0.1469, 0.9108], ["O", 0.9254, 0.6121, 0.7155], ["N", 0.2624, 0.2073, 0.6809], ["O", 0.7747, 0.1664, 0.8411], ["Al", 0.1684, 0.5118, 0.9485], ["P", 0.3951, 0.8613, 0.746], ["O", 0.5477, 0.1402, 0.8212], ["O", 0.6582, 0.8069, 0.967], ["O", 0.4876, 0.9756, 0.628], ["O", 0.8848, 0.1843, 0.8991], ["N", 0.7461, 0.3989, 0.8214], ["O", 0.8966, 0.7721, 0.7567], ["O", 0.4964, 0.5151, 0.6261], ["O", 0.3367, 0.6625, 0.9649], ["Al", 0.5288, 0.3782, 0.9467], ["Al", 0.7363, 0.7176, 0.9407], ["O", 0.6496, 0.2801, 0.8684], ["P", 0.6938, 0.4508, 0.7918], ["Al", 0.2634, 0.9197, 0.6971], ["O", 0.1842, 0.0311, 0.9236], ["N", 0.1106, 0.1978, 0.725], ["N", 0.2933, 0.7727, 0.6787], ["O", 0.7037, 0.5479, 0.9243], ["P", 0.6104, 0.8014, 0.8847], ["N", 0.7925, 0.6242, 0.8039], ["P", 0.8562, 0.5729, 0.8346], ["N", 0.7909, 0.8913, 0.7928], ["O", 0.363, 0.9678, 0.7299], ["N", 0.0292, 0.1192, 0.8491], ["Al", 0.8319, 0.5043, 0.9458], ["N", 0.0664, 0.5139, 0.6861], ["P", 0.2031, 0.2181, 0.8547], ["O", 0.8448, 0.4269, 0.9124], ["O", 0.528, 0.9774, 0.9654], ["O", 0.1667, 0.3652, 0.9649], ["Al", 0.8119, 0.9948, 0.6505], ["O", 0.838, 0.1429, 0.6285], ["O", 0.4057, 0.9031, 0.7783], ["P", 0.2436, 0.3408, 0.7392], ["Al", 0.0946, 0.3526, 0.7895], ["O", 0.2719, 0.7091, 0.7391], ["O", 0.5163, 0.5136, 0.9657], ["Al", 0.392, 0.0277, 0.8011], ["O", 0.9757, 0.4056, 0.7743], ["O", 0.815, 0.0374, 0.7334], ["N", 0.2667, 0.3431, 0.7737], ["O", 0.7857, 0.4137, 0.681], ["O", 0.8054, 0.1696, 0.9629], ["O", 0.3931, 0.3754, 0.7239], ["N", 0.5052, 0.0891, 0.9158], ["P", 0.0991, 0.0945, 0.6955], ["P", 0.0952, 0.5376, 0.8414], ["O", 0.5145, 0.3809, 0.675], ["Al", 0.8929, 0.788, 0.8814], ["O", 0.6168, 0.7718, 0.9191], ["O", 0.8246, 0.6508, 0.9679], ["O", 0.004, 0.5116, 0.9634], ["O", 0.4837, 0.6475, 0.8766], ["Al", 0.8082, 0.0458, 0.7712], ["Al", 0.7056, 0.4779, 0.6576], ["O", 0.155, 0.4882, 0.9111], ["N", 0.9527, 0.9333, 0.6289], ["O", 0.2675, 0.9521, 0.8296], ["Al", 0.9082, 0.774, 0.7177], ["P", 0.3543, 0.2864, 0.7945], ["N", 0.6701, 0.3345, 0.9622], ["O", 0.0997, 0.799, 0.6272], ["O", 0.0111, 0.5221, 0.6276], ["Al", 0.9689, 0.0272, 0.8139], ["O", 0.2449, 0.3527, 0.8738], ["Al", 0.3399, 0.5026, 0.6414], ["N", 0.2883, 0.2694, 0.8247], ["Al", 0.5047, 0.8062, 0.9472], ["Al", 0.9624, 0.3679, 0.898], ["O", 0.1896, 0.3496, 0.6272], ["Al", 0.682, 0.8902, 0.712], ["P", 0.4559, 0.942, 0.899], ["O", 0.7433, 0.1723, 0.7698], ["O", 0.4935, 0.3329, 0.9095], ["P", 0.8295, 0.3298, 0.7582], ["N", 0.731, 0.4041, 0.7627], ["O", 0.6744, 0.8443, 0.6281], ["O", 0.3746, 0.2116, 0.9622], ["O", 0.6628, 0.3666, 0.6277], ["N", 0.577, 0.9324, 0.8803], ["N", 0.7725, 0.8675, 0.8722], ["N", 0.9559, 0.09, 0.6816], ["Al", 0.2913, 0.5344, 0.8811], ["O", 0.528, 0.4133, 0.7933], ["O", 0.6469, 0.9492, 0.6779], ["P", 0.2274, 0.9633, 0.8604], ["O", 0.8475, 0.6722, 0.6564], ["O", 0.1457, 0.4656, 0.8188], ["O", 0.3431, 0.1638, 0.6256], ["O", 0.5363, 0.8664, 0.7361], ["N", 0.133, 0.837, 0.9607], ["O", 0.0098, 0.8862, 0.8052], ["P", 0.0632, 0.9142, 0.9421], ["Al", 0.9336, 0.1921, 0.7127], ["N", 0.0911, 0.938, 0.7011], ["N", 0.0204, 0.6224, 0.8288], ["P", 0.9178, 0.4759, 0.7013], ["O", 0.3547, 0.1524, 0.7824], ["N", 0.8013, 0.5946, 0.8654], ["O", 0.7518, 0.7757, 0.7076], ["N", 0.8765, 0.3336, 0.7237], ["O", 0.2341, 0.6308, 0.8589], ["O", 0.0688, 0.8603, 0.8663], ["O", 0.0053, 0.9914, 0.964], ["O", 0.2134, 0.4626, 0.7339], ["Al", 0.4757, 0.9264, 0.6641], ["O", 0.9878, 0.4172, 0.8617], ["P", 0.3748, 0.3778, 0.6893], ["Al", 0.6882, 0.4342, 0.8922], ["Al", 0.6461, 0.156, 0.9464], ["O", 0.3161, 0.9141, 0.8804], ["O", 0.4188, 0.0547, 0.6766], ["P", 0.6809, 0.2371, 0.8392], ["P", 0.8675, 0.7953, 0.7876], ["Al", 0.245, 0.6025, 0.7058], ["N", 0.2754, 0.1266, 0.8715], ["Al", 0.848, 0.08, 0.8686], ["N", 0.3491, 0.5062, 0.6812], ["N", 0.9225, 0.8201, 0.9218], ["O", 0.9813, 0.1623, 0.7893]]}, "definitions": "The barrier for holes is the channel's valence edge less the insulator's, and that for electrons is the insulator's conduction edge less the channel's. By our own rule, the glass's valence edge passes over one filled level for every 20 anions, which in oxides usually puts it 0.2 to 0.7 eV under the highest, and with nitrogen can put it further. Its conduction edge passes over up to as many empty levels that are spread over fewer than ten atoms.", "run_times": ["r²SCAN and HSE06 on the channel's crystal (8 atoms): 8 s on 16 vCPUs (Intel Xeon).", "melt, quench and vibrations of the glass with PET-MAD, 6 runs (119 atoms): 1,850 to 2,402 s each on 4 vCPUs (AMD EPYC).", "r²SCAN relaxation of the glass in the DFT code, with no result: 1,349 s on 16 vCPUs (Intel Xeon).", "r²SCAN relaxation of the glass in the DFT code, 5 runs (119 atoms): 199 to 255 s each on 16 vCPUs (AMD EPYC, Intel Xeon).", "levels of the glass in the DFT code, once with HSE06 and twice with dielectric-dependent PBE0, 5 runs (119 atoms): 127 to 495 s each on 16 vCPUs (AMD EPYC, Intel Xeon).", "melt and quench of the insulator on the channel with PET-MAD, 10 runs (298 atoms): 1,329 to 3,364 s each on 16 vCPUs (AMD EPYC).", "r²SCAN relaxation of the stack in the DFT code, 10 runs (394 atoms): 224 to 762 s each on 16 vCPUs (AMD EPYC, Intel Xeon)."]}